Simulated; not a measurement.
{"subject": "Diffusion of one Os adatom on Ni(111)", "series": ["Adatoms on Ni(111), in which the adatom changes", "Os adatoms on metals' close-packed faces, in which the substrate's metal changes"], "substrate": "The cell has Ni₆₄ and one adatom, in 10.05 × 10.05 Å at 60°, and is 22.0 Å high. It was cut from the fcc crystal (a = 3.554 Å in RPBE), with close-packed rows along x, and its lowest 32 atoms are held. In RPBE the slab's moments of over 0.3 μB are all parallel. The clean slab was relaxed in each semilocal method, also from one random shake, which found nothing lower by over 0.02 eV. No other reconstruction was tried, whatever the real face does.", "method": {"RPBE": "Plane-wave PAW in the DFT code, with a cutoff of 420 eV (the middle of a smooth one), 3 × 3 k-points centred on Γ, Gaussian smearing of 0.15 eV extrapolated to zero, and a dipole correction. Spin is collinear, with a free moment. Each site and saddle is converged to 0.03 eV/Å on DFT's own forces, and each saddle's DFT curvature along its path is negative or nearly zero, unless a doubt says otherwise. Forces had an SCF tolerance of 1e-6 eV an atom, which is looser than the default. Each energy had the default, and the program's search for lower electronic states. In a magnetic slab that search keeps the order of the slab's moments.", "r²SCAN+rVV10": "Converged in the same way at its own lattice constant (-2.5%), with a cutoff of 570 eV. Its points began at RPBE's, and it had no search of its own for other sites or paths.", "search": "The learned potential PET-OMat-S v1.0.0, corrected to this case's 10 RPBE points, proposed the structures. From 6 unlike places it found 2 sites and traced 2 paths between sites, and 4 exchanges with one surface atom, of which DFT followed the lowest if it came within about 0.6 eV of the hops. Every energy here is DFT's, but which sites a saddle joins, and the stability of each point in other directions, rest on that corrected potential. An exchange that DFT didn't follow can still end far below the adatom's lowest site.", "left_out": "The energies have no zero-point or thermal part, and no spin–orbit coupling. The cell is neutral, and the surface has no defects but those named."}, "known_errors": ["Against 87 measured barriers on flat faces, mostly of metals, r²SCAN+rVV10's median error is 26% (0.08 eV), more often too high than too low, which misses our mark of 20%. Between cases that share an adatom or a substrate and differ by over 0.1 eV, it has the right order in 169 of 186 pairs, with a mean error of 47% of the mean difference. The measurements have errors too, and those of different laboratories sometimes differ severalfold. On the 67 that all three have, the median errors are 25% in r²SCAN+rVV10, 26% in PBEsol and 19% in RPBE.", "Against 26 measured adsorption energies of metal atoms, nearly all on metals, r²SCAN+rVV10's median error is 26% (0.53 eV; always guessing the measured median gives 15%), and it binds too strongly in 21. That misses our mark of 10%.", "A harder search from other starts, begun on another potential, was made for 24 random cases of this sort. It changed none of 31 barriers by over 0.03 eV, and 2 more had a value in only one of the searches. Rearranged structures are only met by chance, and it met one over 0.1 eV below the usual search's lowest in 1 of those cases. In one its lowest site was 1.6 eV (20%) higher.", "In 15 random cases on flat metals, two more layers with a finer k-mesh and more vacuum changed barriers by a mean of 0.01 eV (2% of their mean size) and at most 0.03 eV, and adsorption energies by a mean of 0.04 eV (1% or less of their mean size) and at most 0.14 eV. In 1 case the larger cell gave no barrier. In one more the two cells' lowest sites were unlike structures, 2.8 eV apart.", "In 11 random cases on flat metals, a wider cell changed barriers by a mean of 0.01 eV (3% of their mean size) and at most 0.07 eV, and adsorption energies by a mean of 0.04 eV (1% of their mean size) and at most 0.11 eV. In one more the two cells' lowest sites were unlike structures, 1.1 eV apart."], "meanings": "An adsorption energy is from the clean slab and the free atom, and is negative where the atom binds. A barrier for hopping is the highest saddle on the lowest route that was found from the adatom's lowest site to a copy of it, less that site's energy. A structure counts as rearranged, and not as a site, if an atom of the slab has left its place, or if the adatom lies over 2 Å below where it would touch the slab from above (by covalent radii).", "energies_eV": {"barrier for hopping, in the easiest direction": {"RPBE": 0.073, "r²SCAN+rVV10": 0.09}, "adsorption energy": {"RPBE": -4.58, "r²SCAN+rVV10": -5.341}}, "rates_per_second": {"about": "At 25, 100, 250 and 400 °C, for crossing one copy of that saddle from the site that its barrier counts from, by transition-state theory with no tunnelling or recrossing. Every method takes RPBE's prefactors, which treat the adatom alone, on a held slab, as a quantum harmonic oscillator. The prefactors haven't been checked against measurements, and an error of 0.1 eV in a barrier changes a rate 49-fold at 25 °C and 5.6-fold at 400 °C.", "hopping, in the easiest direction": {"prefactor": "1.9e12, 1.9e12, 1.9e12, 1.9e12 (from vibrations of 2.3, 2.3 and 4.4 THz at the site, and 2.9 and 4.4 THz across the saddle)", "RPBE": "1.1e11, 1.9e11, 3.7e11, 5.3e11", "r²SCAN+rVV10": "5.6e10, 1.1e11, 2.5e11, 3.9e11"}}, "routes_in_RPBE": {"barrier for hopping, in the easiest direction": "Routes of this height span the whole plane. On the corrected potential one of them has 2 moves, of 1.5 and 1.5 Å, and advances by (-2.5, 0.0) Å."}, "sites_and_saddles_in_RPBE": {"lowest site": {"place": "an hcp hollow (above an atom of the second layer)", "nearest_neighbours_A": "3 Ni at 2.33", "height_over_the_clean_slab's_outermost_atom_A": 1.79, "most_displaced_atom_of_the_slab": "Ni, by 0.10 Å", "adatom's_Bader_charge_e": -0.11, "adatom's_Hirshfeld_moment_muB_along_the_top_layer's": 2.49, "change_in_the_work_function_eV": -0.36, "atoms_around_the_adatom_A": "Os 0.00 0.00 0.00; Ni -1.33 0.77 -1.75; Ni 0.00 -1.54 -1.75; Ni 1.34 0.77 -1.75; Ni -2.51 -1.45 -1.76; Ni 0.00 2.91 -1.76; Ni 2.52 -1.45 -1.76; Ni 0.00 0.00 -3.81"}, "saddle of the hop": {"energy_over_the_lowest_site_eV": 0.073, "place": "0.2 Å from a bridge", "nearest_neighbours_A": "2 Ni at 2.30, 1 Ni at 2.48", "height_over_the_clean_slab's_outermost_atom_A": 1.77, "most_displaced_atom_of_the_slab": "Ni, by 0.17 Å", "adatom's_Bader_charge_e": -0.12, "adatom's_Hirshfeld_moment_muB_along_the_top_layer's": 2.43, "change_in_the_work_function_eV": -0.36, "adatom's_rough_share_of_the_motion_along_the_path": 0.77, "atoms_around_the_adatom_A": "Os 0.00 0.00 0.00; Ni 0.91 -1.10 -1.80; Ni -0.50 1.34 -1.80; Ni -1.64 -0.94 -1.61; Ni 2.01 1.16 -1.63; Ni -0.43 -3.18 -1.75; Ni -2.97 1.22 -1.75; Ni 0.83 0.48 -3.80; Ni 3.37 -0.98 -1.77; Ni 0.83 3.42 -1.77; Ni -0.42 -1.69 -3.80; Ni -1.68 0.48 -3.80"}, "other site 1": {"energy_over_the_lowest_site_eV": 0.036, "place": "an fcc hollow (above no atom of the second layer)", "nearest_neighbours_A": "3 Ni at 2.33", "height_over_the_clean_slab's_outermost_atom_A": 1.82, "most_displaced_atom_of_the_slab": "Ni, by 0.10 Å", "adatom's_Bader_charge_e": -0.11, "adatom's_Hirshfeld_moment_muB_along_the_top_layer's": 2.49, "change_in_the_work_function_eV": -0.38, "atoms_around_the_adatom_A": "Os 0.00 0.00 0.00; Ni 1.32 -0.76 -1.76; Ni -1.32 -0.76 -1.76; Ni 0.00 1.53 -1.76; Ni 0.00 -2.91 -1.79; Ni 2.52 1.46 -1.79; Ni -2.52 1.46 -1.79; Ni 0.00 -1.45 -3.84; Ni 1.25 0.72 -3.84; Ni -1.25 0.72 -3.84"}}, "clean_surface": {"work_function_eV": {"RPBE": 4.86, "r²SCAN+rVV10": 4.98}, "top_layer's_d_band_centre_from_the_Fermi_level_eV": {"RPBE": {"Ni": -1.41}}, "largest_Hirshfeld_moment_of_an_atom_muB": {"RPBE": 0.71, "r²SCAN+rVV10": 0.84}}, "free_atom": {"moment_muB": {"RPBE": 4.0, "r²SCAN+rVV10": 4.0}}, "run_times": ["r²SCAN+rVV10 relaxation of a bulk metal in the DFT code (1 atoms): 9 s on 8 vCPUs (AMD EPYC).", "r²SCAN+rVV10 relaxation of a clean slab (64 atoms): 390 s on 16 vCPUs (AMD EPYC).", "RPBE relaxation of a bulk metal in the DFT code (1 atoms): 8 s on 8 vCPUs (AMD EPYC).", "RPBE relaxation of a clean slab, 2 runs (64 atoms): 31 to 157 s each on 16 vCPUs (AMD EPYC).", "search for sites and paths on the learned potential PET-OMat-S v1.0.0 (65 atoms): 170 s on 8 vCPUs (Intel Xeon).", "RPBE single points that steer the search in the DFT code, 3 runs (65 atoms): 12 to 19 s each on one H100.", "search for sites and paths on the learned potential PET-OMat-S v1.0.0, corrected to the DFT points so far, 3 runs (65 atoms): 67 to 193 s each on 8 vCPUs (AMD EPYC, Intel Xeon).", "RPBE points that settle a minimum, and its search for lower states, in the DFT code, 2 runs (65 atoms): 23 to 30 s each on one H100.", "RPBE points that settle a saddle, and its search for lower states, in the DFT code (65 atoms): 40 s on one H100.", "RPBE single point of a clean slab, with the search for lower states, in the DFT code (64 atoms): 146 s on 16 vCPUs (AMD EPYC).", "RPBE states of a free atom in the DFT code (1 atoms): 55 s on 8 vCPUs (AMD EPYC).", "RPBE single points for the adatom's vibrations in the DFT code, 2 runs (65 atoms): 27 to 28 s each on one H100.", "r²SCAN+rVV10 single point of a clean slab, with the search for lower states, in the DFT code (64 atoms): 671 s on 16 vCPUs (Intel Xeon 6975P-C).", "r²SCAN+rVV10 states of a free atom in the DFT code (1 atoms): 363 s on 8 vCPUs (AMD EPYC).", "r²SCAN+rVV10 points that settle a minimum, and its search for lower states, in the DFT code, 2 runs (65 atoms): 42 to 46 s each on one H100.", "r²SCAN+rVV10 points that settle a saddle, and its search for lower states, in the DFT code (65 atoms): 56 s on one H100."]}